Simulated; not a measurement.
{"material": "amorphous Sn₄₅Zn₂₁Ga₂₀Zr₁₄ oxide", "nominal_atomic_percent": {"Ga": 7.43, "O": 62.83, "Sn": 16.73, "Zn": 7.81, "Zr": 5.2}, "how_its_cells_were_made": "The learned potential PET-MAD-S 1.6 cooled 6 melts of about 102 atoms (starting temperature 2900 to 3600 K) at 64 to 78 K/ps, with its pressure corrected to DFT's, to 45% of their starting temperature, and then to 300 K in a few ps. VASP, in r²SCAN+rVV10 without spin, then relaxed each glass's atoms and volume at 0 K. Springs kept the hot anions from pairing. So fast a quench leaves more disorder than a real glass has, and the composition may really crystallise or unmix.", "cell": "Number 2 of 6. One cell's values scatter about the glass's.", "atoms_in_the_cell": {"Ga": 8, "O": 64, "Sn": 17, "Zn": 8, "Zr": 5}, "structure": {"method": "A learned potential's quench, last relaxed in r²SCAN+rVV10 by our DFT code.", "cubic_cell_side_angstrom": 10.816, "positions_angstrom": {"Ga": [[1.0, 4.22, 5.65], [0.5, 5.28, 8.79], [10.63, 2.36, 7.79], [3.2, 6.65, 3.89], [4.31, 10.05, 6.6], [7.76, 1.0, 7.36], [2.04, 3.71, 0.3], [9.03, 3.42, 10.29]], "O": [[8.19, 0.04, 5.77], [9.31, 6.6, 2.91], [2.69, 5.91, 2.2], [10.43, 3.66, 9.06], [1.62, 5.4, 10.3], [5.62, 10.52, 2.52], [8.58, 10.14, 1.14], [7.12, 0.36, 8.95], [5.54, 1.74, 4.26], [1.74, 7.96, 4.11], [3.12, 1.8, 1.93], [3.12, 8.88, 1.7], [7.49, 2.44, 6.27], [7.63, 8.99, 3.9], [9.89, 6.41, 9.15], [2.85, 6.27, 5.68], [8.5, 5.43, 6.81], [9.15, 8.94, 8.54], [9.98, 7.37, 5.74], [4.88, 2.12, 8.76], [5.51, 9.19, 10.65], [0.06, 10.29, 9.9], [4.61, 6.84, 0.76], [0.17, 9.71, 6.09], [7.13, 6.92, 9.29], [2.23, 3.22, 4.75], [7.45, 3.57, 9.26], [5.14, 7.07, 7.0], [0.03, 5.07, 4.29], [1.17, 1.11, 7.55], [9.12, 7.7, 0.39], [9.18, 4.79, 0.69], [5.52, 4.19, 6.35], [3.89, 3.96, 0.41], [9.23, 1.83, 0.29], [3.3, 7.62, 9.45], [10.53, 1.79, 3.6], [3.62, 0.89, 6.6], [4.59, 5.15, 3.85], [10.41, 3.13, 6.19], [6.97, 6.06, 4.61], [10.17, 9.48, 3.32], [2.64, 3.74, 7.55], [1.88, 2.31, 9.96], [8.07, 1.15, 3.28], [0.81, 0.22, 1.65], [6.93, 7.47, 1.69], [2.72, 9.11, 6.61], [0.87, 5.64, 7.03], [4.73, 7.78, 3.71], [2.08, 0.18, 4.0], [4.87, 5.25, 8.91], [0.97, 8.15, 8.29], [5.55, 9.7, 5.35], [7.65, 8.26, 6.4], [5.08, 9.52, 8.19], [5.65, 1.62, 0.32], [3.16, 0.07, 9.52], [6.34, 4.9, 0.54], [0.89, 8.02, 0.73], [9.4, 1.08, 8.18], [8.21, 3.95, 4.14], [0.95, 3.52, 1.77], [5.77, 3.45, 2.47]], "Sn": [[2.59, 7.05, 0.48], [6.73, 0.1, 4.27], [9.24, 9.21, 5.25], [7.81, 6.21, 0.32], [6.07, 7.69, 5.26], [5.03, 1.63, 2.23], [5.53, 3.59, 10.0], [5.28, 0.17, 9.69], [1.64, 2.11, 3.23], [2.93, 1.88, 8.23], [5.25, 7.61, 9.05], [4.71, 5.1, 1.86], [8.72, 8.41, 2.21], [1.48, 9.48, 2.8], [9.0, 5.74, 4.76], [10.54, 8.28, 9.92], [8.57, 7.16, 7.79]], "Zn": [[9.13, 2.37, 4.86], [1.54, 0.54, 10.71], [2.57, 9.24, 8.64], [10.53, 4.98, 2.3], [8.78, 0.1, 10.04], [1.8, 0.19, 5.87], [10.62, 10.3, 7.92], [7.33, 4.02, 7.36]], "Zr": [[1.27, 7.62, 6.22], [5.18, 8.64, 1.81], [9.6, 0.85, 2.01], [4.0, 5.15, 7.07], [6.22, 3.82, 4.48]]}}, "density": {"method": "The volume that VASP's r²SCAN+rVV10 gave after the learned potential's quench.", "known_error": "It was 4% from the measured density (root mean square) in 45 oxide glasses and dense films.", "g_per_cm3": 6.01}, "thermal_conductivity": {"method": "Calculated by the harmonic theory of Allen and Feldman, in r²SCAN+rVV10 without spin, by our plane-wave PAW DFT code. That relaxed the cell's atoms again at its volume, to 0.003 eV/Å, and found its force constants by perturbation theory, at 500 eV and Γ. They were interpolated to 4×4×4 wavevectors, with the long-ranged forces of the Born charges. A mode's diffusivity sums its couplings to the others by the heat flux, and we gave that sum's delta function a Gaussian's standard deviation of 1 meV, which is four spacings of the lower half of the modes. The modes have Bose–Einstein statistics, and the structure is frozen at every temperature. Anharmonicity, the long free paths of sound waves, any electrons' heat and a film's interfaces are left out.", "known_error": "It usually reads low, and it failed its check on films. For about 55 bulk oxide glasses at room temperature, it gave a median 0.8 of the measured value, and 0.65 to 1.1 for eight in ten. About a quarter of those were measured as diffusivities, which we multiplied by our own heat capacities. For 19 oxide and nitride films the median was 0.8 too, but that range was 0.5 to 1.6, and it predicted the changes between one laboratory's films no better than assuming none. In–Zn and In–Ga–Zn oxides read 0.45 to 0.75, and no oxide of Hf or Zr could be checked. Other temperatures are nearly unchecked, and the cold values can be much lower still, as Si₃N₄'s was at 100 K.", "at_300_k_w_per_m_k": 0.858, "along_x_y_and_z_at_300_k_w_per_m_k": [0.832, 0.853, 0.887], "by_temperature_w_per_m_k": {"100 K": 0.456, "150 K": 0.617, "200 K": 0.727, "250 K": 0.804, "300 K": 0.858, "400 K": 0.924, "500 K": 0.961, "600 K": 0.983}}, "dielectric_response": {"method": "Perturbation theory in r²SCAN+rVV10 by our DFT code, on a shifted 2×2×2 mesh, with the ions' part from the harmonic modes at Γ. One soft mode can dominate that part in a cell.", "known_error": "These weren't themselves checked against measurements. In 356 oxide cells both constants were a median 2% above those of a method in VASP, whose static constant erred by about 25% against measured oxides. That one was 1.6 to 1.8 times too high for five of nine films with much La or Zr, and only 0.4 to 0.6 of the four highest measured constants, those of Nb₂O₅, SrTa₂O₆, LaLuO₃ and a bismuth borate.", "electronic_dielectric_constant": 4.14, "static_dielectric_constant": 14.3, "mean_born_charges_e": {"Ga": 3.04, "O": -2.14, "Sn": 4.08, "Zn": 2.23, "Zr": 5.06}}, "run_times": ["r²SCAN+rVV10 relaxation, perturbation theory with a field and Allen–Feldman sums in our DFT code (102 atoms): 669 s on 16 vCPUs (AMD EPYC)."]}